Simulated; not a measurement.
{"formula": "V2PtC", "space_group": "R-3m", "property": "orbital make-up of the electronic states", "method": {"name": "r²SCAN, with Löwdin's projections of the states", "program": "our DFT code", "known_error": "In our tests on 61 crystals, our DFT code and VASP agreed within 0.05 eV on a centre and 1 point on a share nine times in ten, but another choice of orbitals often changes a share by 10 to 60% of itself, and typically moves a centre by 0.1 eV, or by 0.3 for an early metal's d and 0.7 for a metal's p."}, "notes": ["Our DFT code projects the states on free atoms' orbitals, made orthogonal by Löwdin's method, and our own script averages over energy, so counts and shares are approximate.", "A shell's centre is the mean energy of the middle 80% of its filled states, over all its element's atoms, and its marks are the means around their 10% and 90% points. Its count includes its share of the bonds, so a formally empty shell has one too.", "Energies are from the Fermi level, and states are counted down to −12 eV, or −17 for V 3d and C 2p. A shell may have gaps between its marks, so its centre is a mean and needn't be a level. Weight in a distant band can pull a mark far out, and the centre too.", "Densities of states are of both spins, and are converged to about 5%, except beside narrow peaks and in dips. Those at the Fermi level are averaged over about 0.1 eV, so beside a steep edge they take in its tail.", "The rest of the states lies in shells that aren't named, such as most elements' outer s, or in no orbital, as between the atoms. Most metals' empty p shells aren't projected on, so their neighbours' counts and shares take in part of that weight.", "These states are calculated without spin–orbit coupling, which would split Pt 5d."], "structure": {"cell": {"a": 2.874, "c": 19.692}, "sites": [["V", "6c", 0, 0, 0.2227], ["Pt", "3a", 0, 0, 0], ["C", "3b", 0, 0, 0.5]], "relaxed_in": "r²SCAN", "starting_structure": "a calculated one from the Alexandria database"}, "values": {"filled_shells": {"V 3d": {"electrons_per_atom": 3.9, "centre_eV": -2.85, "lower_mark_eV": -6.8, "upper_mark_eV": -0.4}, "Pt 5d": {"electrons_per_atom": 8.9, "centre_eV": -3.9, "lower_mark_eV": -5.7, "upper_mark_eV": -1.6}, "C 2p": {"electrons_per_atom": 3.3, "centre_eV": -4.83, "lower_mark_eV": -6.5, "upper_mark_eV": -3.4}}, "states_at_the_fermi_level_per_eV_per_atom": 0.56, "mean_states_per_eV_per_atom_in_ranges_from_the_fermi_level": {"−1.5 to 0 eV": 0.67, "−0.3 to 0 eV": 0.58, "0 to 0.3 eV": 0.64, "0 to 1.5 eV": 0.9}, "shares_at_the_fermi_level_percent": {"V 3d": 71, "Pt 5d": 17, "C 2p": 2, "the rest": 10}, "states_at_the_fermi_level_per_eV_per_atom_of_its_element": {"V 3d": 0.8, "Pt 5d": 0.38, "C 2p": 0.043}}, "ground_state": {"method": "r²SCAN", "program": "our DFT code", "energy_above_hull_meV_per_atom": 32, "magnetic_order": "none"}, "notes_on_the_results": {"notes": ["Within 1.5 eV of the Fermi level the density of states, per eV and atom and averaged over about 0.1 eV, is highest (1.24) at the upper end of that range. Within 1.5 eV of the Fermi level it is lowest (0.55) at −1.35 eV."]}, "run_times": {"this_property": ["Our DFT code, r²SCAN single point with density of states (4 atoms, 14×14×14 k-mesh, 26×26×26 k-mesh for the density of states): 13 s on 16 vCPUs (AMD EPYC)."]}}